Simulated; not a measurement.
{"material": "P-62m Pt₂Ge(10-10) on P4/mmm FePd(100)", "family": "joints between two conductors", "design": {"substrate": "FePd", "film": "Pt2Ge", "fit": 1}, "method": "One abrupt interface between two stoichiometric slabs in vacuum, at 0 K, with the film strained to the substrate. Indices are on the axes of each space group's standard setting. Each crystal was relaxed beforehand in r²SCAN+rVV10 in VASP. The learned potential PET-MAD ranked its faces and endings, and with D3 chose the arrangement, and but for magnetic metals and some other magnets set the film's thinning and inner displacements and each slab's far face, which DFT holds as they are. r²SCAN+rVV10 in our DFT code (PAW, 480 eV, dipole correction) relaxed up to 6 Å on each side of the interface, and the same atoms of each slab alone, for up to three pairs of endings. The values are those of the pair with the highest work of separation less the cost of its two cuts, which is the potential's less what the bare slabs gain in DFT.", "check_against_measurements": {"summary": "The works were compared with published values for 30 pairs. The 6 pairs of solid elements, whose values rest on estimated surface energies, were 0.27 J/m² off (root mean square), but the 24 of a metal on a carbide, nitride or boride, mostly measured as liquid drops and then raised by 28% (the median by which the solid metals' calculated surface energies exceed their liquids' measured surface tensions), were 1.3 J/m² too high on average, and their differences hardly beat predicting none (1.15 against 1.26 J/m²). The work functions of 41 faces, nearly all of elements, were 0.31 eV off, and 0.11 eV too low on average. Works between other compounds, and the distance, are unchecked. About a fifth of the library was added after this comparison: most of its magnets, ordered alloys and semimetals, every crystal of over 24 atoms, and those with Pr, Nd or a noble gas.", "properties": {"work of separation": {"bar": "missed, with an error in a change of 1.18 J/m², against a bar of 0.45 and 1.44 for predicting no change", "least_change_taken_as_resolved": "1.45 J/m²"}, "contact potential": {"bar": "missed, with an error in a change of 0.41 eV, against a bar of 0.30 and 0.82 for predicting no change", "least_change_taken_as_resolved": "0.45 eV"}}}, "warnings": ["r²SCAN often makes a magnetic metal's moments too large, as it may FePd's.", "Nothing tests how far the two crystals would react in time, or whether this interface could be grown. Other faces, endings or oxygen contents can give very different values."], "caution": "Some of these results are doubtful; see the notes after them.", "substrate": {"formula": "FePd", "space_group": "P4/mmm", "lattice_lengths_A": [2.7, 2.7, 3.721], "face": "(100)", "cells_in_the_ending": 1, "outer_planes_before_relaxing": "Fe, Pd at 1.3 Å, Fe at 2.7 Å", "on_the_relaxed_bare_face": "each element's outermost atom lies at a depth of 0.0 Å for Fe and 1.1 Å for Pd", "bare_work_function_eV": 3.94}, "film": {"formula": "Pt2Ge", "space_group": "P-62m", "lattice_lengths_A": [6.712, 6.712, 3.548], "face": "(10-10)", "cells_in_the_ending": 1, "outer_planes_before_relaxing": "PtGe, Pt at 0.6 Å, Pt₂Ge at 2.2 Å", "on_the_relaxed_bare_face": "each element's outermost atom lies at a depth of 0.0 Å for Ge and 0.0 Å for Pt", "note": "The lattice lengths are the unstrained crystal's, and the bare levels the strained film's.", "bare_work_function_eV": 5.06}, "fit": "2 cells of Pt₂Ge(10-10) on 5 of FePd(100), with [0001] along [001], in 50.2 Å² and 86 atoms; the film is strained by +4.9% and +0.6% in the plane and −4.2% along its normal", "values": {"work_of_separation_J_per_m2": 3.74, "shortest_distance_across_A": 2.52, "contact_potential_eV": 1.12}, "standard_errors": {}, "definitions": {"work_of_separation_J_per_m2": "The energy to part the interface into two relaxed slabs, with the film still strained.", "shortest_distance_across_A": "The shortest distance between an atom of the substrate and one of the film.", "contact_potential_eV": "The film's work function less the substrate's, on the bare faces that join."}, "search": ["the learned potential PET-MAD, with D3's dispersion, relaxed 32 placings of 2 pairs of endings, and has a work of separation of 5.14 J/m² for this one", "FePd ends, before relaxing and in one cell of its face, in Fe, Pd at 1.3 Å, Fe at 2.7 Å", "Pt₂Ge ends, before relaxing and in one cell of its face, in PtGe, Pt at 0.6 Å, Pt₂Ge at 2.2 Å", "FePd's (100) is (110) on the fcc-like axes that are often used for it", "the potential has no spin, and was given Cr in place of Fe", "in the search, magnetic FePd kept its bulk's structure throughout"], "other_endings": [], "bonding": "shortest distance across 2.52 Å (Ge–Pd, the film's atom first); contacts within 1.17 times their covalent radii and 0.7 Å of both atoms' shortest: Ge–Pd 4.0 per nm² at 2.52–2.67 Å, Pt–Fe 27.9 per nm² at 2.53–2.79 Å, Ge–Fe 15.9 per nm² at 2.56–2.84 Å, Pt–Pd 6.0 per nm² at 2.70–2.77 Å", "magnetism": ["bulk FePd is ferromagnetic, with 3.2 µB on Fe and 3.5 µB for each formula unit, which came lowest from 6 collinear starts in VASP's r²SCAN before it was relaxed, by 87 meV for each magnetic atom; longer and non-collinear orders weren't tried, and the real crystal's may differ", "in our DFT code's spheres, which differ from VASP's, its magnetic atoms nearest the interface have 3.1 to 3.3 µB on Fe, against 3.3 µB on Fe at the bare face; inside the slab they have 3.2 to 3.3 µB on Fe", "with spins started as in the bulk, the joined cell has 88.3 µB, and its parts 88.7"], "moments_of_the_structures_atoms_bohr_magnetons": [0.35, 3.36, 0.38, 3.24, 0.37, 3.25, 0.38, 3.18, 0.3, 3.21, 0.36, 3.36, 0.39, 3.25, 0.38, 3.25, 0.38, 3.24, 0.4, 3.1, 0.35, 3.37, 0.38, 3.25, 0.37, 3.24, 0.38, 3.24, 0.35, 3.27, 0.35, 3.37, 0.39, 3.24, 0.38, 3.26, 0.39, 3.21, 0.31, 3.25, 0.35, 3.36, 0.38, 3.24, 0.38, 3.26, 0.38, 3.22, 0.4, 3.14, 0.0, -0.0, -0.0, 0.0, -0.0, -0.0, 0.0, -0.0, -0.01, -0.0, -0.0, -0.01, -0.01, 0.0, -0.01, 0.06, -0.05, 0.27, -0.0, 0.0, -0.0, 0.0, -0.0, -0.0, -0.0, -0.0, -0.0, 0.0, -0.0, 0.0, 0.04, -0.01, -0.01, 0.22, -0.03, 0.17], "structure": {"cell_A": [[0.0, 3.721, 0.0], [-13.5, 0.0, 0.0], [0.0, 0.0, 38.4]], "symbols": "Pd Fe Pd Fe Pd Fe Pd Fe Pd Fe Pd Fe Pd Fe Pd Fe Pd Fe Pd Fe Pd Fe Pd Fe Pd Fe Pd Fe Pd Fe Pd Fe Pd Fe Pd Fe Pd Fe Pd Fe Pd Fe Pd Fe Pd Fe Pd Fe Pd Fe Pt Ge Pt Pt Pt Ge Pt Ge Pt Pt Ge Pt Pt Pt Ge Pt Ge Pt Pt Ge Pt Pt Pt Ge Pt Ge Pt Pt Ge Pt Pt Pt Ge Pt Ge Pt", "substrate_atoms": 50, "positions_from_the_learned_potential_A": [[-9.45, 1.86, 7.61], [-10.8, 0.0, 8.96], [-9.45, 1.86, 10.31], [-10.8, 0.0, 11.66], [-9.45, 1.86, 13.01], [-10.8, 0.0, 14.36], [-9.45, 1.86, 15.71], [-10.8, 0.0, 17.06], [-9.45, 1.86, 18.41], [-10.8, 0.0, 19.76], [-6.75, 1.86, 7.61], [-8.1, 0.0, 8.96], [-6.75, 1.86, 10.31], [-8.1, 0.0, 11.66], [-6.75, 1.86, 13.01], [-8.1, 0.0, 14.36], [-6.75, 1.86, 15.71], [-8.1, 0.0, 17.06], [-6.75, 1.86, 18.41], [-8.1, 0.0, 19.76], [-4.05, 1.86, 7.61], [-5.4, 0.0, 8.96], [-4.05, 1.86, 10.31], [-5.4, 0.0, 11.66], [-4.05, 1.86, 13.01], [-5.4, 0.0, 14.36], [-4.05, 1.86, 15.71], [-5.4, 0.0, 17.06], [-4.05, 1.86, 18.41], [-5.4, 0.0, 19.76], [-1.35, 1.86, 7.61], [-2.7, 0.0, 8.96], [-1.35, 1.86, 10.31], [-2.7, 0.0, 11.66], [-1.35, 1.86, 13.01], [-2.7, 0.0, 14.36], [-1.35, 1.86, 15.71], [-2.7, 0.0, 17.06], [-1.35, 1.86, 18.41], [-2.7, 0.0, 19.76], [-12.15, 1.86, 7.61], [0.0, 0.0, 8.96], [-12.15, 1.86, 10.31], [0.0, 0.0, 11.66], [-12.15, 1.86, 13.01], [0.0, 0.0, 14.36], [-12.15, 1.86, 15.71], [0.0, 0.0, 17.06], [-12.15, 1.86, 18.41], [0.0, 0.0, 19.76], [-10.01, 1.86, 30.77], [-4.99, 3.72, 30.79], [-7.54, 3.72, 30.44], [-5.7, 1.86, 29.14], [-10.12, 3.72, 28.7], [-8.26, 1.86, 28.97], [-7.31, 3.72, 27.41], [-11.71, 0.04, 26.98], [-9.34, 1.87, 26.65], [-6.06, 1.87, 25.51], [-8.03, 3.71, 25.09], [-10.54, 0.01, 24.95], [-8.55, 1.85, 23.49], [-6.39, 3.72, 23.18], [-11.52, 1.86, 23.58], [-10.33, 3.72, 22.23], [-9.28, 1.86, 20.94], [-6.78, 1.86, 21.12], [-3.26, 1.86, 30.77], [-11.74, 3.72, 30.79], [-0.8, 3.72, 30.44], [-12.45, 1.86, 29.14], [-3.37, 3.72, 28.7], [-1.51, 1.86, 28.97], [-0.56, 3.72, 27.41], [-4.96, 0.04, 26.98], [-2.59, 1.87, 26.65], [-13.26, 1.86, 25.35], [-1.44, 0.0, 24.99], [-3.85, 0.0, 24.81], [-2.33, 0.0, 22.42], [-13.2, 0.0, 23.14], [-4.68, 1.86, 23.37], [-4.06, 1.86, 21.05], [-1.34, 1.86, 21.06], [-12.29, 1.86, 21.13]], "relaxed_positions_A": [[-9.45, 1.86, 7.61], [-10.8, 0.0, 8.96], [-9.45, 1.86, 10.31], [-10.8, 0.0, 11.66], [-9.45, 1.86, 13.01], [-10.8, 0.0, 14.36], [-9.45, 1.86, 15.7], [-10.8, 0.0, 17.01], [-9.45, 1.86, 18.4], [-10.91, 0.0, 19.6], [-6.75, 1.86, 7.61], [-8.1, 0.0, 8.96], [-6.75, 1.86, 10.31], [-8.1, 0.0, 11.66], [-6.75, 1.86, 13.01], [-8.1, 0.0, 14.36], [-6.75, 1.86, 15.7], [-8.09, 0.0, 17.03], [-6.73, 1.86, 18.39], [-7.97, 0.0, 19.68], [-4.05, 1.86, 7.61], [-5.4, 0.0, 8.96], [-4.05, 1.86, 10.31], [-5.4, 0.0, 11.66], [-4.05, 1.86, 13.01], [-5.4, 0.0, 14.36], [-4.05, 1.86, 15.68], [-5.41, 0.0, 17.01], [-4.06, 1.86, 18.35], [-5.43, 0.0, 19.79], [-1.35, 1.86, 7.61], [-2.7, 0.0, 8.96], [-1.35, 1.86, 10.31], [-2.7, 0.0, 11.66], [-1.35, 1.86, 13.01], [-2.7, 0.0, 14.36], [-1.35, 1.86, 15.72], [-2.69, -0.0, 17.05], [-1.36, 1.86, 18.46], [-2.76, -0.0, 19.68], [-12.15, 1.86, 7.61], [0.0, 0.0, 8.96], [-12.15, 1.86, 10.31], [0.0, 0.0, 11.66], [-12.15, 1.86, 13.01], [0.0, 0.0, 14.36], [-12.15, 1.86, 15.69], [-0.02, -0.0, 17.04], [-12.17, 1.86, 18.36], [0.03, -0.0, 19.7], [-9.99, 1.85, 30.73], [-4.96, 3.71, 30.75], [-7.52, 3.72, 30.39], [-5.67, 1.85, 29.1], [-10.09, 3.71, 28.66], [-8.24, 1.86, 28.93], [-7.28, 3.72, 27.36], [-11.69, 0.04, 26.94], [-9.32, 1.86, 26.6], [-6.03, 1.87, 25.49], [-8.02, 3.72, 25.05], [-10.51, -0.0, 24.87], [-8.52, 1.86, 23.42], [-6.37, 3.73, 23.19], [-11.47, 1.86, 23.56], [-10.33, 3.72, 22.06], [-9.22, 1.86, 20.92], [-6.77, 1.86, 21.15], [-3.24, 1.85, 30.73], [-11.71, 3.71, 30.75], [-0.77, 3.72, 30.39], [-12.42, 1.85, 29.1], [-3.34, 3.71, 28.66], [-1.49, 1.86, 28.93], [-0.53, 3.72, 27.36], [-4.94, 0.04, 26.94], [-2.57, 1.86, 26.6], [-13.24, 1.86, 25.33], [-1.41, 0.0, 24.95], [-3.81, 0.0, 24.76], [-2.27, -0.0, 22.35], [-13.12, -0.0, 23.17], [-4.64, 1.86, 23.36], [-4.02, 1.86, 21.05], [-1.3, 1.86, 21.12], [-12.33, 1.86, 21.12]], "largest_force_eV_per_A": 0.061}, "notes_on_the_results": {"warnings": ["The joined cell has rearranged, moving an atom of Ge in Pt₂Ge by 2.2 Å, and another search could end elsewhere.", "In the joined cell, through much of the slab of Pt₂Ge, some distances between neighbours have changed by about 0.4 Å beyond any strain, so it may no longer have the structure that is named."]}, "run_times": ["structure search with the learned potential PET-MAD and D3 (86 atoms): 189 s on 16 vCPUs (AMD EPYC).", "r²SCAN+rVV10 relaxation of a slab in our DFT code, 3 runs (36 to 86 atoms): 46 to 814 s each on 16 vCPUs (AMD EPYC).", "r²SCAN+rVV10 single point of a slab in our DFT code (86 atoms): 508 s on 60 vCPUs (Intel Xeon).", "r²SCAN+rVV10 single point of a slab in our DFT code, 2 runs (36 to 50 atoms): 58 to 69 s each on 16 vCPUs (AMD EPYC)."]}